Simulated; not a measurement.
{"subject": "A step of wet etching: the Si–Si bond of SiH₂(OH)–SiH₂CH₃, attacked in water by F⁻, with 3 further water molecules", "context": "The cluster is a free molecule that stands for one site of carbon-doped silicon, with no lattice to hold it. The etchant is met in ammonium fluoride and buffered HF. Clusters and etchants are crossed systematically, so this needn't be a workable etch, and one step's rate isn't a film's etch rate.", "cluster_smiles": "C[SiH2:2][SiH2:1]O", "etchant_smiles": "[F-:3]", "numbered_atoms": "1 is the centre, 2 leaves it, and 3 or an atom like it attacks. Protons on N, O, S and halogens are free to move, so the names are of the starting forms.", "total_charge": -1, "method": {"search": "A learned potential (OrbMol-v2), with a correction for the solvent that we fitted to DFT, searched at random for the complexes, intermediates and saddles, with protons passing directly or by way of the other molecules. It kept only paths on which the named etchant breaks the named bond, though a water may bind the centre too, and which leave the cluster's other bonds whole. So an attack by another of the molecules, on another bond or on a capping group may be faster. Most of that search ran on a quicker network that we taught to copy the potential, which then refined the lowest. All structures are closed shells, so no path by way of radicals, or of the solid's own electrons and holes, was searched.", "structures_and_vibrations": "B3LYP-D4 in PySCF, in a C-PCM continuum of water with SMD's radii (but at least 2 Å for metals), then converged the lowest candidates, followed each saddle downhill to both its ends by relaxations in short steps, and gave the vibrations, by differences of its forces. Its basis is def2-SVP on H to F, and def2-TZVP on heavier atoms without the main groups' f functions, with diffuse functions on N, chalcogens and halogens. Every structure, vibration and energy here is from DFT or beyond. ", "energies": "Final energies are single points by PySCF, in the def2-TZVPD basis with density fitting, in SMD's continuum of water at 25 °C, with SMD18's radii for Br and I and at least 2 Å for each metal. Elements past Kr have def2's scalar-relativistic core potentials, and there is no other relativity, no spin–orbit coupling and no counterpoise correction. The second continuum is C-PCM, with 1.2 times the van der Waals radii (1.32 Å for H, and at least 2.4 Å for metals) and no surface tensions. The values in a vacuum are on the same structures. There most ions with two or more negative charges don't bind their last electrons, which only the basis holds in. CCSD(T) is a composite estimate of its basis limit in a vacuum, with ωB97M-V's solvation energy added: Hartree–Fock in quadruple zeta, MP2's correlation extrapolated from triple and quadruple zeta (both by PySCF), and Psi4's DLPNO-CCSD(T) less its local MP2 in triple zeta, with its normal cut-offs, but for a tight one on pairs and looser ones on triples. The bases are jun-cc-pV(n+d)Z for H, B to F and Al to Cl, cc-pwCVnZ for the d block, and aug-cc-pwCVnZ less its highest diffuse shell for the heavier p block, with core potentials from Cu on. The d block's outer cores and the heavier p block's d shells are correlated, and other cores are frozen. On 14 small reactions of ours, the local approximation was 0.014 eV (0.6% of their mean size) from canonical CCSD(T) on average, and at most 0.04 eV (3%), and bound every complex a little too weakly.", "charges_and_bond_orders": "Charges, Wiberg's bond orders (both in intrinsic atomic orbitals) and frontier levels are ωB97M-V's in SMD. Atoms are numbered by their lines in that point's own structure, and angles are in degrees.", "free_energies": "A free energy adds to each method's energy the zero-point and thermal terms of a rigid rotor and harmonic oscillator, with Grimme's free-rotor entropy for soft modes, at 1 mol/L. Each state is the lowest arrangement that was found for it, with no symmetry number or entropy of conformers, so values are for one bond. Changes of conformer and of hydrogen bonds, the moves of protons away from an intermediate's centre or within the reactants' and products' complexes, and a metal's uptake of water are all taken to be fast.", "barriers_and_rates": "The barrier is the largest rise in free energy along the path, from the separate reactants, their complex, or any intermediate that is reached before that rise's top. B3LYP-D4, with estimated thermal terms, judges which minima off the path are so reached. But where such a minimum seemed deep enough to raise the barrier, and its way in lay within about 30 kJ/mol of that top, ωB97M-V at 25 °C settles it for all methods. Every method's barrier is along the path that is lowest by ωB97M-V, which needn't be its own lowest. Rates are Eyring's, with no tunnelling or recrossing. The continuum is that of pure water at 25 °C at every temperature, which is a rough stand-in for a hot or concentrated bath, and its own entropy is counted in the energy. Bringing molecules together costs a gas's entropy here, so a barrier from the separate reactants probably grows too fast with temperature, by roughly 15 kJ/mol in 100 K, and these rates give no reliable activation energy."}, "known_errors": "These calculations missed their check against measurements, in every method. On 31 measured rates of molecules in water, ωB97M-V's barriers are 13 kJ/mol (17%) off on average, which is over a hundredfold in rate. It orders 49 of 53 clearly different pairs of molecules' rates rightly, but its differences are about as far off as the measured ones are large. Against 19 etch rates of Si, Ge and their compounds, each taken as one site's barrier, it's 27 kJ/mol (30%) off, and orders only 16 of 21 clear pairs rightly, so it doesn't predict selectivities. Its 22 activation energies are 30 kJ/mol (51%) too low on average. No molecule tested an oxidation, fluoride's attack on Si, or any bond of Si or Ge but Si–O, and nothing tested HfO₂, ZrO₂, a low-k film or any III–V compound but AlN. For Si–Si and Si–H bonds, ωB97M-V's barriers are 4 kJ/mol (5%) off on average against five etch rates of silicon, in baths with no oxidant. In our own tests, three new searches in place of the one, with an earlier and less thorough way of following them up, moved 102 barriers by 4 kJ/mol (6%) on average, 13 of them by over 10, and by at most 26. Converging and vibrating the structures again in a triple-zeta basis on every atom moved 21 smaller cases' barriers by 1.2 kJ/mol (1.4%) on average, and by at most 4. The forces leave out the grid's response. Adding it, on a finer grid, moved 34 structures' free energies by 0.3 kJ/mol on average (0.4% of a typical barrier), and by at most 3.", "separate_reactants": {"about": "The zero of every level is the cluster alone at 1 mol/L, and the etchant together with its waters at 1 mol/L, each in the continuum.", "cluster": {"centre": "Si3", "centre's_charge": 0.85, "centre's_neighbours": [{"atoms": "Si3–Si2", "group": "SiH₂(C), which leaves", "length_ang": 2.35, "bond_order": 0.95, "charge": 0.59}, {"atoms": "Si3–O4", "group": "OH", "length_ang": 1.674, "bond_order": 0.74, "charge": -0.92, "hydrogen_bonds_accepted": 0, "angle_from_the_leaving_atom": 112}, {"atoms": "Si3–H10", "group": "H", "length_ang": 1.485, "bond_order": 0.93, "charge": -0.16, "angle_from_the_leaving_atom": 112}, {"atoms": "Si3–H11", "group": "H", "length_ang": 1.491, "bond_order": 0.9, "charge": -0.18, "angle_from_the_leaving_atom": 110}], "highest_filled_eV": -9.554, "lowest_empty_eV": 0.855}, "etchant_with_its_waters": {"molecules": "F⁻ + 3 H₂O", "highest_filled_eV": -11.043, "imaginary_modes_counted_as_real_per_cm": ["44i"]}}, "mechanism": "associative: the centre takes a new group, and the bond breaks afterwards", "lowest_path_found": [{"point": "the reactants' complex", "molecules": "Si₂CH₈O + F⁻ + 3 H₂O", "free_energy_at_25_C_kJ_per_mol": {"ωB97M-V": 21.7, "PBE0-D3(BJ)": 18.0, "r²SCAN-D4": 15.5, "LC-ωPBE-D3(BJ)": 24.7, "CCSD(T)": 23.5, "ωB97M-V in C-PCM": 21.9}, "energy_without_thermal_terms_by_ωB97M-V_kJ_per_mol": -44.3, "centre": "Si3", "centre's_charge": 0.84, "centre's_neighbours": [{"atoms": "Si3–Si2", "group": "SiH₂(C), which leaves", "length_ang": 2.353, "bond_order": 0.95, "charge": 0.58}, {"atoms": "Si3–O4", "group": "OH", "length_ang": 1.659, "bond_order": 0.77, "charge": -0.93, "hydrogen_bonds_accepted": 1, "angle_from_the_leaving_atom": 112}, {"atoms": "Si3–H14", "group": "H", "length_ang": 1.488, "bond_order": 0.92, "charge": -0.17, "angle_from_the_leaving_atom": 110}, {"atoms": "Si3–H15", "group": "H", "length_ang": 1.493, "bond_order": 0.9, "charge": -0.18, "angle_from_the_leaving_atom": 110}]}, {"point": "held point 1", "what": "No lower saddle was found for this part, in which Si3–F5 forms. In its place this is the structure relaxed with Si3–F5 held apart, from which DFT falls to the bonded side when it's let go.", "force_left_on_that_bond_eV_per_ang": 0.1, "free_energy_at_25_C_kJ_per_mol": {"ωB97M-V": 47.8, "PBE0-D3(BJ)": 49.7, "r²SCAN-D4": 44.7, "LC-ωPBE-D3(BJ)": 51.9, "CCSD(T)": 51.9, "ωB97M-V in C-PCM": 46.0}, "energy_without_thermal_terms_by_ωB97M-V_kJ_per_mol": -15.5, "centre": "Si3", "centre's_charge": 0.85, "centre's_neighbours": [{"atoms": "Si3–Si2", "group": "SiH₂(C), which leaves", "length_ang": 2.357, "bond_order": 0.95, "charge": 0.58}, {"atoms": "Si3–O4", "group": "OH", "length_ang": 1.681, "bond_order": 0.72, "charge": -0.92, "hydrogen_bonds_accepted": 0, "angle_from_the_leaving_atom": 111}, {"atoms": "Si3–F5", "group": "F", "length_ang": 3.277, "bond_order": 0.03, "charge": -0.73, "hydrogen_bonds_accepted": 2, "angle_from_the_leaving_atom": 72}, {"atoms": "Si3–H14", "group": "H", "length_ang": 1.489, "bond_order": 0.9, "charge": -0.18, "angle_from_the_leaving_atom": 111}, {"atoms": "Si3–H15", "group": "H", "length_ang": 1.483, "bond_order": 0.93, "charge": -0.16, "angle_from_the_leaving_atom": 113}]}, {"point": "intermediate 1", "what": "an adduct", "molecules": "Si₂CH₈OF⁻ + 3 H₂O", "free_energy_at_25_C_kJ_per_mol": {"ωB97M-V": 34.6, "PBE0-D3(BJ)": 41.3, "r²SCAN-D4": 36.1, "LC-ωPBE-D3(BJ)": 42.4, "CCSD(T)": 41.3, "ωB97M-V in C-PCM": 31.3}, "energy_without_thermal_terms_by_ωB97M-V_kJ_per_mol": -39.8, "centre": "Si3", "centre's_charge": 0.89, "centre's_neighbours": [{"atoms": "Si3–Si2", "group": "SiH₂(C), which leaves", "length_ang": 2.357, "bond_order": 0.94, "charge": 0.54}, {"atoms": "Si3–O4", "group": "OH", "length_ang": 1.808, "bond_order": 0.52, "charge": -0.92, "hydrogen_bonds_accepted": 1, "angle_from_the_leaving_atom": 97}, {"atoms": "Si3–F5", "group": "F", "length_ang": 1.899, "bond_order": 0.33, "charge": -0.67, "hydrogen_bonds_accepted": 1, "angle_from_the_leaving_atom": 85}, {"atoms": "Si3–H14", "group": "H", "length_ang": 1.492, "bond_order": 0.9, "charge": -0.2, "angle_from_the_leaving_atom": 117}, {"atoms": "Si3–H15", "group": "H", "length_ang": 1.487, "bond_order": 0.9, "charge": -0.2, "angle_from_the_leaving_atom": 124}]}, {"point": "saddle 1", "what": "Between the two ends of its descents, Si3–Si2 breaks.", "unstable_mode_per_cm": "66i", "that_mode_mostly_changes": ["Si2–Si3"], "free_energy_at_25_C_kJ_per_mol": {"ωB97M-V": 81.0, "PBE0-D3(BJ)": 86.4, "r²SCAN-D4": 80.4, "LC-ωPBE-D3(BJ)": 105.2, "CCSD(T)": 89.7, "ωB97M-V in C-PCM": 73.3}, "energy_without_thermal_terms_by_ωB97M-V_kJ_per_mol": 14.7, "centre": "Si3", "centre's_charge": 1.37, "centre's_neighbours": [{"atoms": "Si3–Si2", "group": "SiH₂(C), which leaves", "length_ang": 3.213, "bond_order": 0.22, "charge": 0.03}, {"atoms": "Si3–O4", "group": "OH", "length_ang": 1.635, "bond_order": 0.79, "charge": -0.94, "hydrogen_bonds_accepted": 0, "angle_from_the_leaving_atom": 95}, {"atoms": "Si3–F5", "group": "F", "length_ang": 1.658, "bond_order": 0.55, "charge": -0.63, "hydrogen_bonds_accepted": 0, "angle_from_the_leaving_atom": 162}, {"atoms": "Si3–H14", "group": "H", "length_ang": 1.472, "bond_order": 0.86, "charge": -0.21, "angle_from_the_leaving_atom": 81}, {"atoms": "Si3–H15", "group": "H", "length_ang": 1.475, "bond_order": 0.85, "charge": -0.21, "angle_from_the_leaving_atom": 63}]}, {"point": "intermediate 2", "what": "an intermediate with the bond broken and a new group on the centre", "molecules": "SiH₃OF + SiCH₅⁻ + 3 H₂O", "free_energy_at_25_C_kJ_per_mol": {"ωB97M-V": 73.7, "PBE0-D3(BJ)": 78.4, "r²SCAN-D4": 70.3, "LC-ωPBE-D3(BJ)": 98.4, "CCSD(T)": 80.4, "ωB97M-V in C-PCM": 65.0}, "energy_without_thermal_terms_by_ωB97M-V_kJ_per_mol": 9.9, "centre": "Si3", "centre's_charge": 1.44, "centre's_neighbours": [{"atoms": "Si3–Si2", "group": "SiH₂(C), which leaves", "length_ang": 4.353, "bond_order": 0, "charge": -0.01}, {"atoms": "Si3–O4", "group": "OH", "length_ang": 1.622, "bond_order": 0.84, "charge": -0.94, "hydrogen_bonds_accepted": 0, "angle_from_the_leaving_atom": 78}, {"atoms": "Si3–F5", "group": "F", "length_ang": 1.631, "bond_order": 0.6, "charge": -0.6, "hydrogen_bonds_accepted": 0, "angle_from_the_leaving_atom": 109}, {"atoms": "Si3–H14", "group": "H", "length_ang": 1.475, "bond_order": 0.87, "charge": -0.21, "angle_from_the_leaving_atom": 37}, {"atoms": "Si3–H15", "group": "H", "length_ang": 1.474, "bond_order": 0.89, "charge": -0.19, "angle_from_the_leaving_atom": 140}]}, {"point": "saddle 2", "what": "Between the two ends of its descents, H16 moves from O4 to O8 and H21 moves from O8 to Si2.", "unstable_mode_per_cm": "915i", "that_mode_mostly_changes": ["O8–H21", "Si2–H21"], "free_energy_at_25_C_kJ_per_mol": {"ωB97M-V": 75.1, "PBE0-D3(BJ)": 78.0, "r²SCAN-D4": 66.1, "LC-ωPBE-D3(BJ)": 97.9, "CCSD(T)": 82.0, "ωB97M-V in C-PCM": 63.6}, "energy_without_thermal_terms_by_ωB97M-V_kJ_per_mol": 26.2, "centre": "Si3", "centre's_charge": 1.44, "centre's_neighbours": [{"atoms": "Si3–Si2", "group": "SiH₂(C), which leaves", "length_ang": 4.162, "bond_order": 0, "charge": 0.16}, {"atoms": "Si3–O4", "group": "OH", "length_ang": 1.623, "bond_order": 0.83, "charge": -0.93, "hydrogen_bonds_accepted": 1, "angle_from_the_leaving_atom": 85}, {"atoms": "Si3–F5", "group": "F", "length_ang": 1.63, "bond_order": 0.6, "charge": -0.6, "hydrogen_bonds_accepted": 0, "angle_from_the_leaving_atom": 75}, {"atoms": "Si3–H14", "group": "H", "length_ang": 1.474, "bond_order": 0.89, "charge": -0.19, "angle_from_the_leaving_atom": 165}, {"atoms": "Si3–H15", "group": "H", "length_ang": 1.475, "bond_order": 0.87, "charge": -0.2, "angle_from_the_leaving_atom": 53}], "other_changing_bonds": [{"atoms": "Si2–H21", "length_ang": 1.943, "bond_order": 0.46}, {"atoms": "O4–H16", "length_ang": 1.029, "bond_order": 0.65}, {"atoms": "O8–H16", "length_ang": 1.536, "bond_order": 0.19}, {"atoms": "O8–H21", "length_ang": 1.165, "bond_order": 0.47}]}, {"point": "the products' complex", "molecules": "SiH₂OF⁻ + SiCH₆ + 3 H₂O", "free_energy_at_25_C_kJ_per_mol": {"ωB97M-V": -74.6, "PBE0-D3(BJ)": -55.0, "r²SCAN-D4": -72.1, "LC-ωPBE-D3(BJ)": -55.1, "CCSD(T)": -70.8, "ωB97M-V in C-PCM": -77.2}, "energy_without_thermal_terms_by_ωB97M-V_kJ_per_mol": -133.9, "centre": "Si3", "centre's_charge": 1.4, "centre's_neighbours": [{"atoms": "Si3–Si2", "group": "SiH₃(C), which leaves", "length_ang": 4.024, "bond_order": 0, "charge": 0.8}, {"atoms": "Si3–O4", "group": "O", "length_ang": 1.583, "bond_order": 1.01, "charge": -1.08, "hydrogen_bonds_accepted": 2}, {"atoms": "Si3–F5", "group": "F", "length_ang": 1.651, "bond_order": 0.57, "charge": -0.62, "hydrogen_bonds_accepted": 0}, {"atoms": "Si3–H14", "group": "H", "length_ang": 1.488, "bond_order": 0.85, "charge": -0.24}, {"atoms": "Si3–H15", "group": "H", "length_ang": 1.489, "bond_order": 0.83, "charge": -0.25}]}], "barrier": {"at_25_C_kJ_per_mol": {"ωB97M-V": 81.0, "PBE0-D3(BJ)": 86.4, "r²SCAN-D4": 80.4, "LC-ωPBE-D3(BJ)": 105.2, "CCSD(T)": 89.7, "ωB97M-V in C-PCM": 73.3}, "range_over_the_methods_kJ_per_mol": 31.9, "that_range_as_percent_of_ωB97M-V's_barrier": 39, "by_ωB97M-V_it_runs": "from the separate reactants to saddle 1", "its_parts_by_ωB97M-V_kJ_per_mol": {"energy_in_a_vacuum": -60.7, "the_continuum": 75.4, "zero_point_energy": 8.7, "thermal_enthalpy": -3.8, "minus_T_times_entropy": 61.4}, "the_same_rise_by_the_structures'_B3LYP-D4_kJ_per_mol": 106.7}, "rates": [{"celsius": 25, "barrier_by_ωB97M-V_kJ_per_mol": 81.0, "log10_of_the_rate_per_second_with_1_mol_per_L_of_etchant": {"ωB97M-V": -1.4, "PBE0-D3(BJ)": -2.4, "r²SCAN-D4": -1.3, "LC-ωPBE-D3(BJ)": -5.6, "CCSD(T)": -2.9, "ωB97M-V in C-PCM": 0.0}, "log10_of_the_dilute_rate_constant_from_the_separate_reactants_by_ωB97M-V_L_per_mol_s": -1.4}, {"celsius": 80, "barrier_by_ωB97M-V_kJ_per_mol": 92.1, "log10_of_the_rate_per_second_with_1_mol_per_L_of_etchant": {"ωB97M-V": -0.8, "PBE0-D3(BJ)": -1.6, "r²SCAN-D4": -0.7, "LC-ωPBE-D3(BJ)": -4.3, "CCSD(T)": -2.0, "ωB97M-V in C-PCM": 0.4}}], "another_path": {"mechanism": "associative: the centre takes a new group, and the bond breaks afterwards", "points": ["the reactants' complex", "held point 1", "intermediate 1", {"point": "saddle 3", "what": "Between the two ends of its descents, Si3–Si2 breaks and H16 moves from O4 to Si2.", "unstable_mode_per_cm": "97i", "that_mode_mostly_changes": ["Si2–Si3", "Si2–H16"], "free_energy_at_25_C_kJ_per_mol": {"ωB97M-V": 88.8, "PBE0-D3(BJ)": 96.8, "r²SCAN-D4": 92.7, "LC-ωPBE-D3(BJ)": 115.0, "CCSD(T)": 92.1, "ωB97M-V in C-PCM": 79.4}, "energy_without_thermal_terms_by_ωB97M-V_kJ_per_mol": 27.0, "centre": "Si3", "centre's_charge": 1.39, "centre's_neighbours": [{"atoms": "Si3–Si2", "group": "SiH₂(C), which leaves", "length_ang": 3.346, "bond_order": 0.17, "charge": 0.01}, {"atoms": "Si3–O4", "group": "OH", "length_ang": 1.66, "bond_order": 0.7, "charge": -0.89, "hydrogen_bonds_accepted": 2, "angle_from_the_leaving_atom": 73}, {"atoms": "Si3–F5", "group": "F", "length_ang": 1.637, "bond_order": 0.59, "charge": -0.6, "hydrogen_bonds_accepted": 0, "angle_from_the_leaving_atom": 174}, {"atoms": "Si3–H14", "group": "H", "length_ang": 1.473, "bond_order": 0.87, "charge": -0.2, "angle_from_the_leaving_atom": 79}, {"atoms": "Si3–H15", "group": "H", "length_ang": 1.473, "bond_order": 0.87, "charge": -0.2, "angle_from_the_leaving_atom": 78}], "other_changing_bonds": [{"atoms": "Si2–H16", "length_ang": 2.378, "bond_order": 0.15}]}, "the products' complex"], "barrier_at_25_C_kJ_per_mol": {"ωB97M-V": 88.8, "PBE0-D3(BJ)": 96.8, "r²SCAN-D4": 92.7, "LC-ωPBE-D3(BJ)": 115.0, "CCSD(T)": 92.1, "ωB97M-V in C-PCM": 79.4}}, "net_reaction": {"about": "That bond's reaction with the neutral reagent, between separate molecules in the continuum with no explicit water, each at 1 mol/L but for water, which is pure. Against eight measured equilibria, ωB97M-V's net reactions are 28 kJ/mol (109%) too favourable for the four in which HF replaces a borate's OH, and 6 (47%) off on average for the rest. Against the NBS tables (Wagman et al., J. Phys. Chem. Ref. Data 11, Suppl. 2, 1982), ωB97M-V in SMD hydrates a lone HF 14 kJ/mol (43%) too weakly, and a water 4 kJ/mol (16%) too strongly, which by itself makes the side with HF too high.", "smiles": "C[SiH2][SiH2]O + F >> C[SiH3] + O[SiH2]F", "free_energy_at_25_C_kJ_per_mol": {"ωB97M-V": -156.4, "PBE0-D3(BJ)": -133.1, "r²SCAN-D4": -150.8, "LC-ωPBE-D3(BJ)": -140.4, "CCSD(T)": -151.6, "ωB97M-V in C-PCM": -158.3}, "energy_without_thermal_terms_by_ωB97M-V_kJ_per_mol": -150.9}, "starts_in_the_search": 8386, "series": ["SiH₂(OH) bound to a substituted Si, in which what changes is the group that leaves", "SiH₂(OH)–SiH₂CH₃ with each etchant"], "structures_ang": {"the separate cluster": ["C 1.801 -0.253 -0.047", "Si 0.369 0.837 -0.577", "Si -1.688 -0.167 -0.044", "O -1.810 -0.515 1.590", "H 1.757 -1.226 -0.563", "H 1.761 -0.438 1.039", "H 2.768 0.222 -0.281", "H 0.449 2.168 0.091", "H 0.403 1.080 -2.048", "H -2.842 0.726 -0.317", "H -1.876 -1.412 -0.843", "H -1.093 -1.023 2.000"], "the reactants' complex": ["C 1.981 -0.593 -0.339", "Si 0.710 -1.130 -1.611", "Si -0.830 0.582 -2.098", "O -1.337 1.378 -0.734", "F -1.740 0.056 1.356", "O 0.211 0.989 2.793", "O -1.807 -2.548 1.328", "O 0.611 2.853 0.708", "H 2.522 0.302 -0.684", "H 2.713 -1.394 -0.152", "H 1.485 -0.345 0.613", "H 1.376 -1.528 -2.885", "H -0.021 -2.336 -1.124", "H -0.201 1.613 -2.966", "H -1.993 0.029 -2.853", "H -1.536 0.827 0.098", "H 0.912 0.320 2.784", "H -0.539 0.583 2.274", "H -1.270 -2.815 0.568", "H -1.774 -1.553 1.319", "H -0.052 2.446 0.111", "H 0.579 2.263 1.494"], "held point 1": ["C 0.594 0.187 -1.719", "Si 1.848 0.465 -0.352", "Si 1.940 -1.319 1.185", "O 3.407 -2.135 1.092", "F -0.897 0.252 1.653", "O -2.241 -1.355 0.226", "O -1.500 2.436 0.513", "O -3.237 0.923 -1.104", "H 0.590 1.035 -2.423", "H 0.840 -0.728 -2.281", "H -0.417 0.076 -1.303", "H 3.209 0.597 -0.954", "H 1.584 1.745 0.362", "H 0.834 -2.289 0.950", "H 1.891 -0.878 2.600", "H 3.699 -2.436 0.217", "H -1.696 -0.753 0.830", "H -2.885 -1.785 0.807", "H -1.206 1.586 0.978", "H -0.711 2.759 0.053", "H -2.661 1.557 -0.620", "H -2.983 0.059 -0.709"], "intermediate 1": ["C -1.902 1.878 0.180", "Si -1.196 0.547 -0.951", "Si 1.157 0.490 -1.056", "O 1.470 1.677 0.271", "F 0.916 -0.883 -2.345", "O 0.116 -2.363 1.754", "O 0.678 0.319 2.458", "O 0.394 -3.099 -0.978", "H -1.596 1.703 1.224", "H -3.003 1.899 0.143", "H -1.530 2.873 -0.117", "H -1.746 0.759 -2.326", "H -1.731 -0.781 -0.522", "H 1.818 1.288 -2.129", "H 1.988 -0.502 -0.324", "H 0.329 -1.416 1.905", "H 0.607 -2.308 -1.532", "H 0.959 0.886 1.688", "H -0.164 0.698 2.750", "H 1.027 2.532 0.164", "H 1.173 -3.671 -1.051", "H 0.237 -2.525 0.794"], "saddle 1": ["C 0.975 1.729 1.442", "Si 1.256 1.143 -0.379", "Si -1.751 1.098 -1.512", "O -2.232 -0.175 -0.606", "F -3.206 1.588 -2.137", "O -1.184 -0.982 1.722", "O 0.550 -1.868 -1.574", "O 0.322 -3.084 0.847", "H 1.633 2.555 1.762", "H -0.068 2.060 1.589", "H 1.155 0.888 2.138", "H 1.419 2.476 -1.111", "H 2.744 0.780 -0.314", "H -1.022 0.773 -2.748", "H -1.326 2.296 -0.763", "H -1.768 -0.437 0.235", "H -0.594 -1.745 1.493", "H -0.587 -0.295 2.055", "H 1.374 -2.043 -2.054", "H 0.630 -0.905 -1.279", "H 1.200 -3.147 1.252", "H 0.480 -2.707 -0.058"], "intermediate 2": ["C 0.819 2.489 1.159", "Si 1.649 1.458 -0.251", "Si -2.520 0.205 -0.228", "O -2.030 -0.231 1.255", "F -2.674 -1.114 -1.175", "O 0.429 -1.116 1.512", "O 0.777 -1.304 -1.972", "O 0.202 -3.295 -0.207", "H 1.100 2.080 2.146", "H 1.082 3.561 1.155", "H -0.280 2.415 1.085", "H 1.319 2.317 -1.472", "H 3.109 1.890 -0.108", "H -1.560 1.073 -0.935", "H -3.871 0.784 -0.111", "H -1.084 -0.558 1.393", "H 0.371 -1.966 1.014", "H 0.896 -0.503 0.877", "H 1.551 -1.465 -2.534", "H 1.059 -0.554 -1.363", "H -0.734 -3.522 -0.311", "H 0.390 -2.643 -0.930"], "saddle 2": ["C 3.481 0.125 0.259", "Si 1.865 0.673 1.145", "Si -0.270 -2.256 -0.900", "O -1.229 -1.026 -1.349", "F -0.493 -2.589 0.680", "O -3.810 -0.554 -0.178", "O -2.867 1.988 0.587", "O -0.556 1.353 -0.679", "H 3.851 0.935 -0.394", "H 4.299 -0.149 0.948", "H 3.282 -0.746 -0.389", "H 2.368 1.733 2.117", "H 1.631 -0.456 2.139", "H -0.693 -3.470 -1.623", "H 1.166 -1.950 -1.043", "H -0.950 -0.059 -1.136", "H -2.992 -0.846 -0.626", "H -3.572 0.341 0.153", "H -2.661 2.061 1.531", "H -1.989 1.831 0.145", "H 0.359 1.146 0.011", "H -0.221 1.917 -1.396"], "the products' complex": ["C -0.142 -2.023 -0.309", "Si 0.709 -2.033 1.353", "Si 2.047 1.510 -0.006", "O 0.515 1.755 -0.323", "F 3.009 2.583 -0.811", "O -0.832 0.880 -2.399", "O -3.088 0.709 -0.721", "O -1.454 1.546 1.409", "H -1.115 -1.513 -0.242", "H 0.473 -1.498 -1.056", "H -0.311 -3.054 -0.661", "H 2.057 -2.658 1.265", "H -0.083 -2.802 2.351", "H 2.418 1.731 1.418", "H 2.572 0.195 -0.464", "H 0.882 -0.656 1.885", "H -0.520 -0.017 -2.586", "H -0.263 1.195 -1.627", "H -2.371 0.726 -1.394", "H -2.616 0.971 0.102", "H -1.225 0.832 2.023", "H -0.662 1.622 0.793"], "saddle 3": ["C 3.444 2.003 0.373", "Si 2.767 0.222 0.702", "Si -0.037 1.253 -0.805", "O -0.344 -0.258 -0.190", "F -1.470 1.602 -1.514", "O -3.913 -2.373 -0.225", "O -2.558 -0.671 1.457", "O -1.585 -2.247 -1.828", "H 4.507 2.142 0.636", "H 3.329 2.264 -0.694", "H 2.859 2.743 0.947", "H 3.854 -0.629 0.046", "H 3.203 0.011 2.152", "H 0.147 2.310 0.204", "H 0.943 1.291 -1.905", "H 0.545 -0.487 0.240", "H -3.501 -1.756 0.430", "H -4.661 -1.880 -0.595", "H -2.263 -1.092 2.278", "H -1.735 -0.523 0.936", "H -2.436 -2.338 -1.346", "H -1.094 -1.585 -1.301"]}, "run_times": ["search by a learned potential (OrbMol-v2) plus a model of solvation, 3 runs (10 to 22 atoms): 21 to 1,058 s each on 16 vCPUs (AMD EPYC, Intel Xeon).", "convergence of saddles, with the descents to their ends, by B3LYP-D4 in C-PCM water, in PySCF, 4 runs (22 atoms): 377 to 675 s each on 8 vCPUs (AMD EPYC, Intel Xeon).", "relaxation of the lowest candidates by B3LYP-D4 in C-PCM water, in PySCF, 4 runs (22 atoms): 198 to 361 s each on 8 vCPUs (AMD EPYC, Intel Xeon).", "vibrations by B3LYP-D4 in C-PCM water, in PySCF, 8 runs (22 atoms): 284 to 635 s each on 16 vCPUs (AMD EPYC, Intel Xeon).", "relaxation of the lowest candidates by B3LYP-D4 in C-PCM water, in PySCF, 5 runs (2 to 12 atoms): 12 to 149 s each on 4 vCPUs (AMD EPYC, Intel Xeon).", "vibrations by B3LYP-D4 in C-PCM water, in PySCF, 5 runs (2 to 12 atoms): 7 to 156 s each on 4 vCPUs (AMD EPYC, Intel Xeon).", "search by a learned potential (OrbMol-v2) plus a model of solvation, 3 runs (2 to 8 atoms): 11 to 99 s each on 4 vCPUs (AMD EPYC, Intel Xeon).", "def2-TZVPD single points in PySCF, in four functionals in SMD water, and in ωB97M-V also in C-PCM and a vacuum, 13 runs (2 to 22 atoms): 11 to 560 s each on 4 vCPUs (AMD EPYC, Intel Xeon)."]}